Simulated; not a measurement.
{"formula": "EuZn2As2", "space_group": "P-3m1", "property": "shifts of the vibrations at Γ with pressure", "method": {"name": "harmonic modes at Γ, from force constants by displacements in r²SCAN, in cells with 2% less and more volume, with the shape and atoms relaxed, in the same magnetic order", "program": "The DFT code, with our own scripts for the modes and their slopes", "known_error": "In our only test on a metal, Sb, the slope was nearly twice the measured one, while in 14 insulators without moments, half of 62 measured slopes, all under 10 cm⁻¹ per GPa, were met within 0.4."}, "notes": ["A Grüneisen parameter is −d ln ν/d ln V, and a slope is that times the frequency over the bulk modulus, both at zero pressure and 0 K.", "In our tests, two codes' Grüneisen parameters differed by up to 0.15 for lines above 170 cm⁻¹, and mostly by up to 0.4 for those from 90 to 150, and none under 90 was compared. For a line near 90 cm⁻¹ that pressure softens fast, they were −5.9 and −4.4.", "In our tests on 20 non-magnetic metals in r²SCAN, 1.5 times the k-points along each axis changed the highest line's Grüneisen parameter by 3% or less in 18, and by 10 and 14% in the other two.", "The k-points can move a metal's low modes far: in our tests a denser mesh raised one by half in one metal, and made a large imaginary one real in another.", "The remaining notes are on the crystal's structure and ground state.", "r²SCAN can make the volume of a compound of divalent Eu 5% too small.", "r²SCAN can choose the wrong magnetic order in a metal."], "caution": "Some of these results are doubtful; see the notes after them.", "values": {"highest_mode_slope_cm-1_per_GPa": 5.5, "highest_mode_gruneisen_parameter": 1.76, "least_gruneisen_parameter_of_modes_from_50_cm-1": 0.9, "modes": [{"frequency_cm-1": 70, "symmetry": "Eg", "allowed_in": "Raman", "gruneisen_parameter": 0.9, "slope_cm-1_per_GPa": 1.0, "kinetic_energy_and_motion": "Zn 55%, As 45%"}, {"frequency_cm-1": 93, "symmetry": "Eu", "allowed_in": "infrared", "gruneisen_parameter": 2.3, "slope_cm-1_per_GPa": 3.4, "kinetic_energy_and_motion": "Eu 63%, Zn 27%"}, {"frequency_cm-1": 122, "symmetry": "A2u", "allowed_in": "infrared", "gruneisen_parameter": 2.2, "slope_cm-1_per_GPa": 4.2, "kinetic_energy_and_motion": "Eu 61%, As 35%"}, {"frequency_cm-1": 123, "symmetry": "A1g", "allowed_in": "Raman", "gruneisen_parameter": 1.2, "slope_cm-1_per_GPa": 2.3, "kinetic_energy_and_motion": "Zn 92%"}, {"frequency_cm-1": 167, "symmetry": "A2u", "allowed_in": "infrared", "gruneisen_parameter": 1.1, "slope_cm-1_per_GPa": 3.0, "kinetic_energy_and_motion": "Zn 65%, As 31%; stretches Zn–As"}, {"frequency_cm-1": 186, "symmetry": "Eu", "allowed_in": "infrared", "gruneisen_parameter": 1.8, "slope_cm-1_per_GPa": 5.3, "kinetic_energy_and_motion": "As 56%, Zn 42%; stretches Zn–As"}, {"frequency_cm-1": 187, "symmetry": "A1g", "allowed_in": "Raman", "gruneisen_parameter": 1.28, "slope_cm-1_per_GPa": 3.8, "kinetic_energy_and_motion": "As 92%"}, {"frequency_cm-1": 197, "symmetry": "Eg", "allowed_in": "Raman", "gruneisen_parameter": 1.76, "slope_cm-1_per_GPa": 5.5, "kinetic_energy_and_motion": "As 55%, Zn 45%; stretches Zn–As"}], "bulk_modulus_GPa": 63, "percent_change_of_axes_for_1_percent_of_volume": {"a": 0.31, "c": 0.38}}, "structure": {"cell": {"a": 4.205, "c": 7.07}, "sites": [["Eu", "1a", 0, 0, 0], ["Zn", "2d", "1/3", "2/3", 0.3673], ["As", "2d", "1/3", "2/3", 0.7334]], "relaxed_in": "r²SCAN", "starting_structure": "a calculated one from the Materials Project"}, "ground_state": {"method": "r²SCAN", "program": "dft", "energy_above_hull_meV_per_atom": 0, "magnetic_order": "ferromagnetic", "kind_of_order_is_decided_in_this_method": false}, "notes_on_the_results": {"notes": ["If it's really a metal, free electrons largely hide the infrared lines.", "A separate calculation of its harmonic spectrum, by frozen waves, found no imaginary mode at its own wavevectors.", "The remaining notes are on the crystal's structure and ground state.", "Learned potentials relaxed some other structures of this formula and put them higher, and DFT didn't calculate them, so one may still be lower.", "The magnetic order is undecided, since the lowest states are too close to rank with confidence.", "r²SCAN puts europium's filled 4f states too high, which often closes a gap, and then makes its magnetic order unreliable. In that functional the crystal's electrons nearly fill whole bands, so the real one may well be a semiconductor."]}, "run_times": {"this_property": ["r²SCAN relaxation in a fixed cell, 5 runs (5 atoms, 972 k-points, spin-polarised): from 10 s (1 step) to 19 s (3 steps) on 16 vCPUs (AMD EPYC), summing to 73 s.", "r²SCAN finite-difference Γ-point phonons with their ground state, 3 runs (5 atoms, 972 k-points, spin-polarised): 4.0 to 4.4 min each on 16 vCPUs (Intel Xeon), summing to 12 min.", "Together these used 3.7 vCPU-hours."]}}